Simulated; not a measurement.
{"formula": "PbSnSe2", "space_group": "P4/mmm", "property": "electric field gradients and quadrupole couplings", "method": {"name": "r²SCAN+rVV10", "program": "dft", "known_error": "These runs use's own PAW data, which differ from the ground state's."}, "notes": ["The gradients are for atoms at rest. Vzz is the tensor's principal value of largest size. A site's number counts its element's sites in the structure's order.", "Spin–orbit coupling is left out, which can move the gradients at and beside Pb and Sn. In our tests it moved some heavy elements' by next to nothing, and Bi's in Bi₂Se₃ by over half.", "We haven't compared a gradient at Pb with measurement, so the known error doesn't cover it."], "caution": "Some of these results are doubtful; see the notes after them.", "values": {"sites": {"Pb": {"Vzz_1e21_V_per_m2": 0.19, "asymmetry": 0.0, "Vzz_axis": "along c (towards a neighbouring Se)"}, "Sn": {"Vzz_1e21_V_per_m2": null}, "Se1": {"Vzz_1e21_V_per_m2": -4.01, "asymmetry": 0.0}, "Se2": {"Vzz_1e21_V_per_m2": 4.04, "asymmetry": 0.0}}}, "structure": {"cell": {"a": 4.291, "c": 6.069}, "sites": [["Pb", "1a", 0, 0, 0], ["Sn", "1d", 0.5, 0.5, 0.5], ["Se", "1b", 0, 0, 0.5], ["Se", "1c", 0.5, 0.5, 0]], "relaxed_in": "r²SCAN+rVV10", "starting_structure": "a calculated one from the Open Quantum Materials Database"}, "ground_state": {"method": "r²SCAN+rVV10", "program": "dft", "energy_above_hull_meV_per_atom": 28, "magnetic_order": "none"}, "notes_on_the_results": {"notes": ["In 10²¹ V/m², Vzz comes out as −0.04 (asymmetry 0.00) at Sn. That isn't given as a value, since it changes much with the k-points.", "At Pb, a coarser mesh of k-points changes the gradient by 19%.", "By Löwdin's projections in the DFT code, Pb's p orbital along the axis of Vzz holds 0.54 electrons, and the two across it 0.54 each on average. These counts move charge from anions to cations, so they compare only between sites with like neighbours, and to about 0.03 electron. In our tests an imbalance of under 0.2 electron followed the gradient poorly.", "At Se1 and Se2, a coarser mesh of k-points may change the gradient by up to a quarter, or by 0.04 × 10²¹ V/m² where it is small.", "The remaining notes are on the crystal's structure and ground state.", "The ground state's bands, in r²SCAN+rVV10, touch or overlap only slightly, and that functional can close a real gap."]}, "run_times": {"this_property": ["r²SCAN+rVV10 single point with electric field gradients (4 atoms, 8,788 k-points): 65 s on 4 vCPUs (Intel Xeon).", "r²SCAN+rVV10 single point with electric field gradients on a coarser k-mesh as a check (4 atoms, 3,528 k-points): 49 s on 4 vCPUs (Intel Xeon).", "r²SCAN+rVV10 single point (4 atoms, 360 k-points): 14 s on 4 vCPUs (Intel Xeon).", "Together these used 8.5 vCPU-minutes."]}}